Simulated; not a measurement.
{"film": "organosilicate glass (SiCOH) with one methyl group to three Si", "gas": "H₂", "bond": "Si–O", "reaction": "Si–O + H₂ → Si–H + H–O", "method": "Plane-wave PAW DFT in VASP 6.6.1, at Γ, in fixed periodic cells with one molecule and no spin. The learned potential PET-MAD, with D3(BJ), proposed paths from each bond's roomiest sides, chose the bonds that DFT repeats, and chose the optimiser's steps. r²SCAN+rVV10 converged every minimum and saddle on its own forces at 400 eV, and relaxed down both sides of each saddle. Vibrations, and the energies that an outcome or a doubt quotes, are also at those settings. The other energies are single points at those structures, at 600 eV and with harder PAW datasets for most non-metals, in r²SCAN+rVV10, r²SCAN, rev-vdW-DF2 and PBE0-D3(BJ), of which the last three may prefer other structures. The top and the products were also tried as a triplet and with opposed spins, in r²SCAN+rVV10.", "cells": "The film is modelled by 5 periodic cells, with no surface, which were chosen from 12 for a low energy and a wide gap. Each was built from chosen groups, with no dangling bond, by Wooten, Winer and Weaire's bond switching on our own rough springs, at a chosen 1.72 g/cm³, so its chemistry is assumed, and a deposited film has more defects. The learned potential PET-MAD-S 1.6 then relaxed each, with or without a brief anneal, and kept whichever of 60 or more local disturbances lowered it, and r²SCAN+rVV10 relaxed it to zero stress. This record uses 3 of them, with their atoms relaxed again in VASP.", "atoms_in_a_cell": {"Si": 30, "C": 10, "O": 55, "H": 30}, "check_against_measurements": "These reactions missed our check against the literature, which is thin, and covers only H₂O and H₂ at Si–O, Ge–O, Si–Si and Si–N. With zero-point energies, r²SCAN+rVV10's lowest energies of reaction were 0.5 to 1.6 eV under four measured enthalpies, in silica, a sodium silicate and amorphous silicon, with one sign right. That mean error of 1.1 eV, or 530% of their size, misses both our first mark of 35% and the looser 0.3 eV that replaced it. Looking afterwards, we found each measured value between our lowest and typical ones, so these quickly made cells' most strained bonds are probably weaker than those that such measurements see. Only two of three measured orders were right, as H₂ came out harder to free from silicon than from its nitride. Two barriers met their mark of 25% on average, which says little: H₂'s release from silicon was 36% too high, and SiO₂'s typical barrier for H₂O matched a value that a model only extrapolates from the growth of cracks.", "known_errors": "In 14 such reactions of small molecules, all four functionals put the top too low against CCSD(T), by 0.16 to 0.23 eV on average (12 to 18%). So their agreement doesn't bound the error, and a rate may be 10³ to 10⁴ times too high at 25 °C, though tunnelling would raise the true one. Their energies of reaction were 0.03 to 0.05 eV off (4 to 8%). At 26 bonds in films, none of them a sulphide or selenide, our second DFT code agreed in r²SCAN+rVV10 to about 0.01 eV (1 to 2%). So did a 2×2×2 mesh, but for In₂O₃ and silicon's Si–Si, where it was 0.05 to 0.08 eV higher (3 to 13%). The search can miss the molecule's lowest pose near a bond, which leaves a barrier too low. The rest is by the learned potential. In a cell twice as wide, tops moved by 0.05 eV on average (3%) and products by 0.08 eV (13%), mostly down. The choice of random bonds leaves a typical value unsure by about 0.2 eV (11% of a top, and 27% of an energy of reaction), and a lowest value depends on these cells' few most strained bonds. In eight cases of silicon's compounds with no metal, a search with twice the effort moved no lowest or median top or energy of reaction by over 0.07 eV (7% of their mean size).", "definitions": "The molecule H–Y splits across one of the film's bonds M–X, to give M–Y and X–H. Here M is Si, X is O, and Y is the molecule's other H. Energies over the free gas include the strain of making room in a cell of fixed volume, which a surface would spare, and which can outweigh the bonds' own energies in a dense film or for a large molecule. The molecule reacts alone, inside the film. A second molecule, a surface, a charge or a radical can lower the barrier greatly. Other reactions, as where H goes to an atom that isn't bonded to M, weren't searched, and may be easier or end lower. These products too may lie lower once they have moved further apart. The top is the path's highest saddle, and the barrier counts from the lowest minimum found before it, which is usually the intact molecule near the bond or bound to M. Its way through the film to that minimum isn't included, and may be the slower step. The potential also proposed other forms of the molecule and of the products near the path's two ends, and the ways between those and the path weren't followed. The energy of reaction is that of the products' lowest form found. Where the film relaxed lower once the gas was taken away, energies count from that. Rates are for one bond, by harmonic transition-state theory, with no tunnelling or back reaction. Only the molecule, M, X and X's own H vibrate, none more softly than 60 cm⁻¹. A prefactor goes with the barrier as given, and so holds the zero-point term. The rate at 1 bar is the rate once there times the chance that a molecule is there, in equilibrium with an ideal gas, and free energies have each gas at 1 bar. The film needn't last at these temperatures.", "search": "The cells have 330 such bonds. The potential searched 24 at random, and 24 more whose tops or products were their cell's lowest in a quicker look at the rest. At the random ones it found a saddle at 24. Those counts aren't DFT's.", "summary_eV": {"the lowest top over the free gas": {"r²SCAN+rVV10": 2.11, "r²SCAN": 2.2, "rev-vdW-DF2": 2.08, "PBE0-D3(BJ)": 2.05}, "the barrier at the bond with the lowest top": {"r²SCAN+rVV10": 2.2, "r²SCAN": 2.22, "rev-vdW-DF2": 2.19, "PBE0-D3(BJ)": 2.17}, "the lowest energy of reaction": {"r²SCAN+rVV10": 0.7, "r²SCAN": 0.8, "rev-vdW-DF2": 0.64, "PBE0-D3(BJ)": 0.58}, "a typical top over the free gas": {"r²SCAN+rVV10": 2.64, "r²SCAN": 2.73, "rev-vdW-DF2": 2.56, "PBE0-D3(BJ)": 2.59, "note": "It's over 3 bonds."}, "a typical barrier": {"r²SCAN+rVV10": 2.72, "r²SCAN": 2.75, "rev-vdW-DF2": 2.64, "PBE0-D3(BJ)": 2.7, "note": "It's over 3 bonds."}, "a typical energy of reaction": {"r²SCAN+rVV10": 1.4, "r²SCAN": 1.49, "rev-vdW-DF2": 1.31, "PBE0-D3(BJ)": 1.3, "note": "It's over 3 bonds."}}, "methods_agree_on": {"the sign of the lowest energy of reaction": true, "the sign of a typical energy of reaction": true, "the order of the bonds' tops": true, "the order of their energies of reaction": true}, "bonds": [{"cell": 1, "atoms_M_and_X": [4, 49], "chosen_for": "being typical", "outcome": "The path has one saddle.", "over_the_free_gas_and_the_bare_film_eV": {"before the top": {"r²SCAN+rVV10": -0.06, "r²SCAN": 0.02, "rev-vdW-DF2": -0.04, "PBE0-D3(BJ)": -0.07}, "top": {"r²SCAN+rVV10": 2.68, "r²SCAN": 2.78, "rev-vdW-DF2": 2.58, "PBE0-D3(BJ)": 2.65}, "products": {"r²SCAN+rVV10": 1.29, "r²SCAN": 1.37, "rev-vdW-DF2": 1.23, "PBE0-D3(BJ)": 1.17}}, "barrier_eV": {"r²SCAN+rVV10": 2.74, "r²SCAN": 2.76, "rev-vdW-DF2": 2.63, "PBE0-D3(BJ)": 2.72}, "r²SCAN+rVV10": {"zero-point_energies_to_add_eV": {"before the top": 0.07, "top": 0.14, "products": 0.26}, "top's_imaginary_wavenumber_with_the_rest_of_the_film_held_per_cm": 507, "bare_film": {"M's_neighbours_Å": "O 1.60, O 1.61, O 1.62, O 1.62", "X's_neighbours_Å": "Si 1.60, Si 1.62", "angles_at_X_from_M_degrees": [164], "distances_Å": {"M–X": 1.6}, "Bader_charges": {"M": 3.28, "X": -1.64}, "gap_at_Γ_eV": {"r²SCAN+rVV10": 6.2, "PBE0-D3(BJ)": 8.0}}, "before the top": {"distances_Å": {"M–X": 1.6, "M–Y": 4.08, "Y–H": 0.74, "X–H": 4.1}, "Bader_charges": {"M": 3.28, "X": -1.64, "Y": -0.01, "H": 0.01}, "Y's_neighbours_Å": "H 0.74", "gap_at_Γ_eV": {"r²SCAN+rVV10": 6.26, "PBE0-D3(BJ)": 8.05}}, "top": {"distances_Å": {"M–X": 1.82, "M–Y": 1.62, "Y–H": 1.24, "X–H": 1.07}, "Bader_charges": {"M": 3.22, "X": -1.54, "Y": -0.63, "H": 0.58}, "gap_at_Γ_eV": {"r²SCAN+rVV10": 5.48, "PBE0-D3(BJ)": 7.15}}, "products": {"distances_Å": {"M–X": 3.11, "M–Y": 1.45, "Y–H": 2.87, "X–H": 0.97}, "Bader_charges": {"M": 3.13, "X": -1.47, "Y": -0.65, "H": 0.65}, "Y's_neighbours_Å": "Si 1.45", "gap_at_Γ_eV": {"r²SCAN+rVV10": 6.1, "PBE0-D3(BJ)": 7.92}}, "atoms_about_M_at_the_top_Å": "Si(M) 0.00 0.00 0.00; H(Y) -1.51 0.41 -0.43; O 0.32 1.60 0.09; O 0.15 -0.84 -1.41; O 1.39 -0.56 0.75; O(X) -1.08 -0.70 1.29; H(H) -1.75 -0.21 0.61; Si -0.65 -0.90 -2.82; Si -1.71 -1.37 2.70; O -3.10 -2.05 -0.28; O -2.64 1.69 2.33; H -2.84 2.67 -0.48; O -0.87 -2.65 3.10; O -1.66 -0.23 3.83; O -4.16 0.13 0.78; O -3.23 -1.77 2.30; Si -4.07 -1.50 0.92; Si -3.97 1.63 1.40", "rates": {"25 °C": {"log10_prefactor_per_s": 10.8, "log10_rate_once_there_per_s": -35.5, "log10_rate_at_1_bar_per_s": -40.1, "its_range_over_the_methods": [-41.9, -38.5], "free_energy_of_reaction_eV": 1.85}, "400 °C": {"log10_prefactor_per_s": 10.9, "log10_rate_once_there_per_s": -9.6, "log10_rate_at_1_bar_per_s": -14.2, "its_range_over_the_methods": [-15.0, -13.5], "free_energy_of_reaction_eV": 2.33}, "900 °C": {"log10_prefactor_per_s": 10.8, "log10_rate_once_there_per_s": -1.0, "log10_rate_at_1_bar_per_s": -5.4, "its_range_over_the_methods": [-5.8, -5.0], "free_energy_of_reaction_eV": 2.97}}}}, {"cell": 1, "atoms_M_and_X": [21, 43], "chosen_for": "being typical", "outcome": "The path has one saddle.", "over_the_free_gas_and_the_bare_film_eV": {"before the top": {"r²SCAN+rVV10": -0.09, "r²SCAN": -0.02, "rev-vdW-DF2": -0.1, "PBE0-D3(BJ)": -0.13}, "top": {"r²SCAN+rVV10": 2.64, "r²SCAN": 2.73, "rev-vdW-DF2": 2.54, "PBE0-D3(BJ)": 2.59}, "products": {"r²SCAN+rVV10": 1.57, "r²SCAN": 1.67, "rev-vdW-DF2": 1.42, "PBE0-D3(BJ)": 1.49}}, "barrier_eV": {"r²SCAN+rVV10": 2.73, "r²SCAN": 2.76, "rev-vdW-DF2": 2.63, "PBE0-D3(BJ)": 2.71}, "r²SCAN+rVV10": {"zero-point_energies_to_add_eV": {"before the top": 0.04, "top": 0.14, "products": 0.26}, "top's_imaginary_wavenumber_with_the_rest_of_the_film_held_per_cm": 920, "bare_film": {"M's_neighbours_Å": "O 1.61, O 1.61, O 1.62, O 1.63", "X's_neighbours_Å": "Si 1.61, Si 1.62", "angles_at_X_from_M_degrees": [132], "distances_Å": {"M–X": 1.61}, "Bader_charges": {"M": 3.27, "X": -1.63}, "gap_at_Γ_eV": {"r²SCAN+rVV10": 6.2, "PBE0-D3(BJ)": 8.0}}, "before the top": {"distances_Å": {"M–X": 1.61, "M–Y": 4.02, "Y–H": 0.75, "X–H": 3.71}, "Bader_charges": {"M": 3.27, "X": -1.63, "Y": 0.0, "H": 0.0}, "Y's_neighbours_Å": "H 0.75", "gap_at_Γ_eV": {"r²SCAN+rVV10": 6.24, "PBE0-D3(BJ)": 8.04}}, "top": {"distances_Å": {"M–X": 1.83, "M–Y": 1.63, "Y–H": 1.2, "X–H": 1.1}, "Bader_charges": {"M": 3.22, "X": -1.54, "Y": -0.6, "H": 0.57}, "gap_at_Γ_eV": {"r²SCAN+rVV10": 5.44, "PBE0-D3(BJ)": 7.16}}, "products": {"distances_Å": {"M–X": 3.43, "M–Y": 1.44, "Y–H": 1.99, "X–H": 0.97}, "Bader_charges": {"M": 3.12, "X": -1.48, "Y": -0.65, "H": 0.66}, "Y's_neighbours_Å": "Si 1.44", "gap_at_Γ_eV": {"r²SCAN+rVV10": 6.21, "PBE0-D3(BJ)": 8.0}}, "atoms_about_M_at_the_top_Å": "Si(M) 0.00 0.00 0.00; O -0.11 1.48 -0.66; H(Y) -1.40 0.29 0.77; O 0.79 -0.13 1.42; O 1.20 -0.64 -0.99; O(X) -1.15 -1.34 -0.50; H(H) -1.72 -0.71 0.20; Si 2.79 -0.63 -0.79; Si -1.08 -3.00 -0.43; O 0.43 -3.36 -0.01; O -1.98 -0.43 3.42; O -2.12 -3.44 0.69; O -1.46 -3.58 -1.88; O -3.95 -0.96 1.72; H -4.25 -0.05 -1.23", "rates": {"25 °C": {"log10_prefactor_per_s": 9.5, "log10_rate_once_there_per_s": -36.7, "log10_rate_at_1_bar_per_s": -39.4, "its_range_over_the_methods": [-40.9, -37.6], "free_energy_of_reaction_eV": 2.13}, "400 °C": {"log10_prefactor_per_s": 9.6, "log10_rate_once_there_per_s": -10.8, "log10_rate_at_1_bar_per_s": -13.8, "its_range_over_the_methods": [-14.5, -13.0], "free_energy_of_reaction_eV": 2.6}, "900 °C": {"log10_prefactor_per_s": 9.5, "log10_rate_once_there_per_s": -2.2, "log10_rate_at_1_bar_per_s": -5.2, "its_range_over_the_methods": [-5.6, -4.7], "free_energy_of_reaction_eV": 3.23}}}}, {"cell": 2, "atoms_M_and_X": [25, 88], "chosen_for": "low products", "outcome": "The path has one saddle.", "over_the_free_gas_and_the_bare_film_eV": {"before the top": {"r²SCAN+rVV10": -0.05, "r²SCAN": 0.03, "rev-vdW-DF2": -0.06, "PBE0-D3(BJ)": -0.08}, "top": {"r²SCAN+rVV10": 2.57, "r²SCAN": 2.64, "rev-vdW-DF2": 2.47, "PBE0-D3(BJ)": 2.52}, "products": {"r²SCAN+rVV10": 0.7, "r²SCAN": 0.8, "rev-vdW-DF2": 0.64, "PBE0-D3(BJ)": 0.58}}, "barrier_eV": {"r²SCAN+rVV10": 2.63, "r²SCAN": 2.61, "rev-vdW-DF2": 2.54, "PBE0-D3(BJ)": 2.6}, "r²SCAN+rVV10": {"zero-point_energies_to_add_eV": {"before the top": 0.05, "top": 0.13, "products": 0.24}, "top's_imaginary_wavenumber_with_the_rest_of_the_film_held_per_cm": 716, "bare_film": {"M's_neighbours_Å": "O 1.62, O 1.63, O 1.63, C 1.83", "X's_neighbours_Å": "Si 1.62, Si 1.63", "angles_at_X_from_M_degrees": [145], "distances_Å": {"M–X": 1.63}, "Bader_charges": {"M": 3.16, "X": -1.64}, "gap_at_Γ_eV": {"r²SCAN+rVV10": 6.16, "PBE0-D3(BJ)": 7.95}}, "before the top": {"distances_Å": {"M–X": 1.63, "M–Y": 3.87, "Y–H": 0.74, "X–H": 2.86}, "Bader_charges": {"M": 3.16, "X": -1.64, "Y": -0.02, "H": 0.02}, "Y's_neighbours_Å": "H 0.74", "gap_at_Γ_eV": {"r²SCAN+rVV10": 6.21, "PBE0-D3(BJ)": 8.0}}, "top": {"distances_Å": {"M–X": 1.93, "M–Y": 1.68, "Y–H": 1.18, "X–H": 1.09}, "Bader_charges": {"M": 3.07, "X": -1.51, "Y": -0.61, "H": 0.55}, "gap_at_Γ_eV": {"r²SCAN+rVV10": 5.33, "PBE0-D3(BJ)": 6.97}}, "products": {"distances_Å": {"M–X": 4.19, "M–Y": 1.48, "Y–H": 3.61, "X–H": 0.97}, "Bader_charges": {"M": 3.01, "X": -1.48, "Y": -0.66, "H": 0.66}, "Y's_neighbours_Å": "Si 1.48", "gap_at_Γ_eV": {"r²SCAN+rVV10": 6.13, "PBE0-D3(BJ)": 7.84}}, "atoms_about_M_at_the_top_Å": "Si(M) 0.00 0.00 0.00; O -1.60 0.38 0.18; O 0.51 0.67 1.44; H(Y) -0.28 -0.18 -1.65; C 0.56 -1.76 0.20; H(H) 0.66 0.54 -1.70; O(X) 1.27 1.08 -0.97; H -0.19 -2.29 0.80; H 1.51 -1.78 0.75; H 0.67 -2.29 -0.74; Si 1.52 2.70 -1.26; O -2.23 2.06 -1.75; H -2.03 -2.45 -1.87; O 0.10 3.31 -1.76; O 1.98 3.38 0.11; H -0.83 -2.29 -3.16; H -1.59 0.09 -4.12; O 2.61 2.87 -2.44", "rates": {"25 °C": {"log10_prefactor_per_s": 9.7, "log10_rate_once_there_per_s": -34.6, "log10_rate_at_1_bar_per_s": -38.0, "its_range_over_the_methods": [-39.2, -36.4], "free_energy_of_reaction_eV": 1.24}, "400 °C": {"log10_prefactor_per_s": 9.7, "log10_rate_once_there_per_s": -9.9, "log10_rate_at_1_bar_per_s": -13.2, "its_range_over_the_methods": [-13.8, -12.5], "free_energy_of_reaction_eV": 1.7}, "900 °C": {"log10_prefactor_per_s": 9.6, "log10_rate_once_there_per_s": -1.7, "log10_rate_at_1_bar_per_s": -4.8, "its_range_over_the_methods": [-5.1, -4.4], "free_energy_of_reaction_eV": 2.32}}}}, {"cell": 3, "atoms_M_and_X": [14, 44], "chosen_for": "a low top", "outcome": "The path has one saddle.", "over_the_free_gas_and_the_bare_film_eV": {"before the top": {"r²SCAN+rVV10": -0.1, "r²SCAN": -0.04, "rev-vdW-DF2": -0.12, "PBE0-D3(BJ)": -0.13}, "top": {"r²SCAN+rVV10": 2.16, "r²SCAN": 2.25, "rev-vdW-DF2": 2.13, "PBE0-D3(BJ)": 2.1}, "products": {"r²SCAN+rVV10": 0.96, "r²SCAN": 1.05, "rev-vdW-DF2": 0.97, "PBE0-D3(BJ)": 0.85}}, "barrier_eV": {"r²SCAN+rVV10": 2.26, "r²SCAN": 2.28, "rev-vdW-DF2": 2.25, "PBE0-D3(BJ)": 2.23}, "r²SCAN+rVV10": {"zero-point_energies_to_add_eV": {"before the top": 0.03, "top": 0.1, "products": 0.25}, "top's_imaginary_wavenumber_with_the_rest_of_the_film_held_per_cm": 1085, "bare_film": {"M's_neighbours_Å": "O 1.62, O 1.62, O 1.63, O 1.63", "X's_neighbours_Å": "Si 1.63, Si 1.64", "angles_at_X_from_M_degrees": [126], "distances_Å": {"M–X": 1.63}, "Bader_charges": {"M": 3.26, "X": -1.63}, "gap_at_Γ_eV": {"r²SCAN+rVV10": 6.27, "PBE0-D3(BJ)": 8.08}}, "before the top": {"distances_Å": {"M–X": 1.63, "M–Y": 5.15, "Y–H": 0.75, "X–H": 4.52}, "Bader_charges": {"M": 3.26, "X": -1.63, "Y": 0.0, "H": 0.0}, "Y's_neighbours_Å": "H 0.75", "gap_at_Γ_eV": {"r²SCAN+rVV10": 6.3, "PBE0-D3(BJ)": 8.13}}, "top": {"distances_Å": {"M–X": 1.92, "M–Y": 1.67, "Y–H": 1.0, "X–H": 1.24}, "Bader_charges": {"M": 3.21, "X": -1.53, "Y": -0.5, "H": 0.45}, "gap_at_Γ_eV": {"r²SCAN+rVV10": 6.27, "PBE0-D3(BJ)": 8.12}}, "products": {"distances_Å": {"M–X": 2.6, "M–Y": 1.46, "Y–H": 2.19, "X–H": 0.97}, "Bader_charges": {"M": 3.12, "X": -1.46, "Y": -0.66, "H": 0.64}, "Y's_neighbours_Å": "Si 1.46", "gap_at_Γ_eV": {"r²SCAN+rVV10": 6.29, "PBE0-D3(BJ)": 8.1}}, "atoms_about_M_at_the_top_Å": "Si(M) 0.00 0.00 0.00; O -0.97 -1.18 0.58; O -0.53 1.48 0.44; O 1.38 -0.12 0.90; H(Y) 1.04 -0.45 -1.23; H(H) 0.24 -0.21 -1.76; O(X) -0.94 0.15 -1.66; Si 1.58 -0.45 2.48; O -0.29 -3.11 -0.95; Si -1.74 1.38 -2.41; H 2.75 1.78 -0.35; O -0.79 2.68 -2.52; O -3.09 1.72 -1.59; O -2.10 0.85 -3.90; H 0.90 -0.44 -4.44", "rates": {"25 °C": {"log10_prefactor_per_s": 9.5, "log10_rate_once_there_per_s": -28.7, "log10_rate_at_1_bar_per_s": -30.6, "its_range_over_the_methods": [-32.1, -29.7], "free_energy_of_reaction_eV": 1.52}, "400 °C": {"log10_prefactor_per_s": 9.4, "log10_rate_once_there_per_s": -7.5, "log10_rate_at_1_bar_per_s": -9.8, "its_range_over_the_methods": [-10.5, -9.4], "free_energy_of_reaction_eV": 1.99}, "900 °C": {"log10_prefactor_per_s": 9.3, "log10_rate_once_there_per_s": -0.5, "log10_rate_at_1_bar_per_s": -2.7, "its_range_over_the_methods": [-3.1, -2.5], "free_energy_of_reaction_eV": 2.61}}}}, {"cell": 3, "atoms_M_and_X": [14, 84], "chosen_for": "a low top", "outcome": "The path has one saddle.", "over_the_free_gas_and_the_bare_film_eV": {"before the top": {"r²SCAN+rVV10": -0.09, "r²SCAN": -0.03, "rev-vdW-DF2": -0.11, "PBE0-D3(BJ)": -0.12}, "top": {"r²SCAN+rVV10": 2.11, "r²SCAN": 2.2, "rev-vdW-DF2": 2.08, "PBE0-D3(BJ)": 2.05}, "products": {"r²SCAN+rVV10": 0.9, "r²SCAN": 0.98, "rev-vdW-DF2": 0.88, "PBE0-D3(BJ)": 0.79}}, "barrier_eV": {"r²SCAN+rVV10": 2.2, "r²SCAN": 2.22, "rev-vdW-DF2": 2.19, "PBE0-D3(BJ)": 2.17}, "r²SCAN+rVV10": {"zero-point_energies_to_add_eV": {"before the top": 0.02, "top": 0.11, "products": 0.25}, "top's_imaginary_wavenumber_with_the_rest_of_the_film_held_per_cm": 1150, "bare_film": {"M's_neighbours_Å": "O 1.62, O 1.62, O 1.63, O 1.63", "X's_neighbours_Å": "Si 1.62, Si 1.65", "angles_at_X_from_M_degrees": [122], "distances_Å": {"M–X": 1.62}, "Bader_charges": {"M": 3.26, "X": -1.63}, "gap_at_Γ_eV": {"r²SCAN+rVV10": 6.27, "PBE0-D3(BJ)": 8.08}}, "before the top": {"distances_Å": {"M–X": 1.62, "M–Y": 4.21, "Y–H": 0.74, "X–H": 3.29}, "Bader_charges": {"M": 3.26, "X": -1.63, "Y": 0.0, "H": 0.0}, "Y's_neighbours_Å": "H 0.74", "gap_at_Γ_eV": {"r²SCAN+rVV10": 6.31, "PBE0-D3(BJ)": 8.14}}, "top": {"distances_Å": {"M–X": 1.84, "M–Y": 1.68, "Y–H": 1.04, "X–H": 1.2}, "Bader_charges": {"M": 3.21, "X": -1.53, "Y": -0.53, "H": 0.48}, "gap_at_Γ_eV": {"r²SCAN+rVV10": 6.26, "PBE0-D3(BJ)": 8.04}}, "products": {"distances_Å": {"M–X": 3.16, "M–Y": 1.46, "Y–H": 2.49, "X–H": 0.97}, "Bader_charges": {"M": 3.11, "X": -1.47, "Y": -0.65, "H": 0.65}, "Y's_neighbours_Å": "Si 1.46", "gap_at_Γ_eV": {"r²SCAN+rVV10": 6.3, "PBE0-D3(BJ)": 8.12}}, "atoms_about_M_at_the_top_Å": "Si(M) 0.00 0.00 0.00; O -0.84 -1.19 0.75; O -0.39 1.46 0.65; O -0.76 0.19 -1.47; H(Y) 1.17 -0.76 -0.93; H(H) 1.69 -0.64 -0.04; O(X) 1.53 -0.08 1.01; Si -1.35 -2.64 0.25; Si 1.73 -0.44 2.63; O -0.19 -3.16 -0.75; O 0.33 -0.09 3.35; H 2.94 1.78 -0.23; C 2.09 -2.23 2.81; O 2.92 0.50 3.19", "rates": {"25 °C": {"log10_prefactor_per_s": 8.9, "log10_rate_once_there_per_s": -28.3, "log10_rate_at_1_bar_per_s": -29.9, "its_range_over_the_methods": [-31.3, -28.9], "free_energy_of_reaction_eV": 1.45}, "400 °C": {"log10_prefactor_per_s": 8.8, "log10_rate_once_there_per_s": -7.7, "log10_rate_at_1_bar_per_s": -9.5, "its_range_over_the_methods": [-10.2, -9.1], "free_energy_of_reaction_eV": 1.91}, "900 °C": {"log10_prefactor_per_s": 8.6, "log10_rate_once_there_per_s": -0.8, "log10_rate_at_1_bar_per_s": -2.6, "its_range_over_the_methods": [-3.0, -2.3], "free_energy_of_reaction_eV": 2.53}}}}, {"cell": 3, "atoms_M_and_X": [24, 77], "chosen_for": "being typical", "outcome": "The path has one saddle. The barrier counts from another minimum of the molecule's, which lies 0.32 eV under the path's start. The products' lowest form is 0.10 eV under the path's own end.", "over_the_free_gas_and_the_bare_film_eV": {"before the top": {"r²SCAN+rVV10": -0.1, "r²SCAN": -0.03, "rev-vdW-DF2": -0.11, "PBE0-D3(BJ)": -0.12}, "top": {"r²SCAN+rVV10": 2.6, "r²SCAN": 2.69, "rev-vdW-DF2": 2.55, "PBE0-D3(BJ)": 2.54}, "products": {"r²SCAN+rVV10": 1.33, "r²SCAN": 1.44, "rev-vdW-DF2": 1.28, "PBE0-D3(BJ)": 1.24}}, "barrier_eV": {"r²SCAN+rVV10": 2.7, "r²SCAN": 2.72, "rev-vdW-DF2": 2.66, "PBE0-D3(BJ)": 2.66}, "r²SCAN+rVV10": {"zero-point_energies_to_add_eV": {"before the top": 0.03, "top": 0.13, "products": 0.23}, "top's_imaginary_wavenumber_with_the_rest_of_the_film_held_per_cm": 896, "bare_film": {"M's_neighbours_Å": "O 1.61, O 1.61, O 1.62, O 1.62", "X's_neighbours_Å": "Si 1.61, Si 1.63", "angles_at_X_from_M_degrees": [142], "distances_Å": {"M–X": 1.61}, "Bader_charges": {"M": 3.27, "X": -1.64}, "gap_at_Γ_eV": {"r²SCAN+rVV10": 6.27, "PBE0-D3(BJ)": 8.08}}, "before the top": {"distances_Å": {"M–X": 1.61, "M–Y": 6.74, "Y–H": 0.75, "X–H": 6.53}, "Bader_charges": {"M": 3.27, "X": -1.64, "Y": 0.0, "H": 0.0}, "Y's_neighbours_Å": "H 0.75", "gap_at_Γ_eV": {"r²SCAN+rVV10": 6.3, "PBE0-D3(BJ)": 8.13}}, "top": {"distances_Å": {"M–X": 1.81, "M–Y": 1.67, "Y–H": 1.19, "X–H": 1.09}, "Bader_charges": {"M": 3.21, "X": -1.54, "Y": -0.62, "H": 0.56}, "gap_at_Γ_eV": {"r²SCAN+rVV10": 5.42, "PBE0-D3(BJ)": 7.12}}, "products": {"distances_Å": {"M–X": 2.87, "M–Y": 1.46, "Y–H": 3.06, "X–H": 0.96}, "Bader_charges": {"M": 3.12, "X": -1.45, "Y": -0.65, "H": 0.63}, "Y's_neighbours_Å": "Si 1.46", "gap_at_Γ_eV": {"r²SCAN+rVV10": 6.06, "PBE0-D3(BJ)": 7.86}}, "atoms_about_M_at_the_top_Å": "Si(M) 0.00 0.00 0.00; O -0.93 0.45 1.27; O 0.43 1.50 -0.52; O -0.65 -0.57 -1.41; H(Y) -0.02 -1.57 0.57; O(X) 1.70 -0.43 0.45; H(H) 1.14 -1.33 0.71; Si -1.64 -1.83 -1.71; Si -2.07 -0.18 2.25; Si 3.18 0.12 1.06; O 3.30 1.65 0.55; H -1.62 -2.61 2.18; H 0.63 -3.64 1.02; C -1.64 -1.82 2.95; C -0.98 -3.51 -1.35; H -1.08 -3.75 -0.29; H -0.65 -1.79 3.43; H 0.07 -3.61 -1.63; H 2.22 -3.16 1.67; C 3.15 -0.04 2.88; O 4.30 -0.80 0.35; C 1.34 -3.80 1.83; H 0.87 -3.48 2.77", "rates": {"25 °C": {"log10_prefactor_per_s": 9.0, "log10_rate_once_there_per_s": -36.7, "log10_rate_at_1_bar_per_s": -38.6, "its_range_over_the_methods": [-40.0, -37.5], "free_energy_of_reaction_eV": 1.86}, "400 °C": {"log10_prefactor_per_s": 9.1, "log10_rate_once_there_per_s": -11.2, "log10_rate_at_1_bar_per_s": -13.5, "its_range_over_the_methods": [-14.1, -13.0], "free_energy_of_reaction_eV": 2.31}, "900 °C": {"log10_prefactor_per_s": 8.9, "log10_rate_once_there_per_s": -2.7, "log10_rate_at_1_bar_per_s": -4.9, "its_range_over_the_methods": [-5.3, -4.7], "free_energy_of_reaction_eV": 2.91}}}}], "run_times": ["r²SCAN+rVV10 relaxation of the film alone, in VASP, 3 runs (125 atoms): 247 to 296 s each on 16 vCPUs (AMD EPYC, Intel Xeon).", "a search for the reaction's paths with the learned potential PET-MAD and D3(BJ), 3 runs (127 atoms): 4,104 to 4,558 s each on 8 vCPUs (AMD EPYC).", "r²SCAN+rVV10 search for the saddle and its two sides, in VASP, with the learned potential PET-MAD choosing the steps, 6 runs (127 atoms): 1,612 to 3,188 s each on 16 vCPUs (AMD EPYC, Intel Xeon).", "r²SCAN+rVV10 relaxation of the products, in VASP, with the learned potential PET-MAD choosing the steps, 6 runs (127 atoms): 237 to 447 s each on 16 vCPUs (AMD EPYC, Intel Xeon).", "single points in r²SCAN+rVV10, then rev-vdW-DF2, then r²SCAN, then PBE0-D3(BJ), in VASP, 22 runs (2 to 127 atoms): 162 to 3,056 s each on 16 vCPUs (AMD EPYC, Intel Xeon).", "r²SCAN+rVV10 vibrations of the reacting atoms, by finite differences, in VASP, 24 runs (125 to 127 atoms): 552 to 2,027 s each on 16 vCPUs (AMD EPYC, Intel Xeon).", "r²SCAN+rVV10 single points with no spin, opposed spins and as a triplet, in VASP, 12 runs (127 atoms): 402 to 1,173 s each on 16 vCPUs (AMD EPYC, Intel Xeon).", "r²SCAN+rVV10 relaxation of the film once the gas is taken out, in VASP, with the learned potential PET-MAD choosing the steps, 6 runs (125 atoms): 149 to 344 s each on 16 vCPUs (AMD EPYC, Intel Xeon).", "r²SCAN+rVV10 relaxation and vibrations of the free gas, in VASP (2 atoms): 198 s on 16 vCPUs (AMD EPYC)."]}